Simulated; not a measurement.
{"formula": "BaMoO3", "space_group": "P4/mmm", "property": "vacancy", "of": {"defect": "Mo vacancy", "charge": 0}, "method": {"name": "r²SCAN+U (U = 2.7 eV on Mo) supercell, relaxed in a fixed cell", "program": "dft"}, "notes": ["The remaining notes are on the crystal's structure and ground state.", "r²SCAN+U can choose the wrong magnetic order, or give one to a crystal that really has none.", "With a U, an order of the d orbitals can distort a crystal far more than it really does."], "caution": "The crystal's structure or ground state is in some doubt; see the notes after the results.", "structure": {"cell": {"a": 4.135, "c": 3.965}, "sites": [["Ba", "1a", 0, 0, 0], ["Mo", "1d", 0.5, 0.5, 0.5], ["O", "1c", 0.5, 0.5, 0], ["O", "2e", 0, 0.5, 0.5]], "relaxed_in": "r²SCAN+U (U = 2.7 eV on Mo)", "starting_structure": "a calculated one from the Materials Project"}, "values": {"formation_energy_with_its_atom_put_in_its_element_eV": null, "element_as": null, "change_of_net_moment_muB": null}, "ground_state": {"method": "r²SCAN+U", "program": "dft", "energy_above_hull_meV_per_atom": 20, "magnetic_order": "antiferromagnetic"}, "notes_on_the_results": {"notes": ["Its energy isn't settled. The crystal itself has a lower form, into which the defect lets it relax. With the atom put back, the supercell of 80 atoms relaxes to 19 meV per atom under the crystal, or 1.51 eV in all. There O has moved furthest, by 0.08 Å, and to within 0.1 Å the space group is P4/mmm. It changes the moments of atoms over 5.7 Å away by up to 0.4 μB, so the supercell has left the crystal's magnetic state. In a supercell of 80 atoms that repeats every 11.5 Å, the calculation gave 2.54 eV for the vacancy, against Mo's fitted energy. The vacancy is set against the supercell relaxed without it, which lies 1.51 eV under the undistorted crystal. The cell's net moment changed by 2.00 μB. A lone vacancy's energy in this crystal may be very different, so nothing here counts as a value. A learned potential (PET-OMat) gave DFT its first guess.", "The remaining notes are on the crystal's structure and ground state.", "The crystal's relaxation began in space group Pm-3m with 5 atoms in the primitive cell, and didn't keep that symmetry.", "The crystal lies 20 meV per atom above another structure of this formula, one built by analogy with a form of SrMoO₃, in space group P4/mmm too but with its atoms arranged differently.", "Against the structure on which the magnetic orders were first compared, the lowest one's relaxation strains the crystal by up to 3.0%.", "The crystal comes out as a metal with its U, which suits insulators: a U favours moments, and an order of charges or orbitals that would open a gap can be missed."]}, "run_times": {"this_property": ["The learned potential PET-OMat, relaxations of a supercell with a vacancy (79 atoms, 1 defect position): 21 s on 16 vCPUs (Intel Xeon).", "r²SCAN+U relaxation in a fixed cell, 2 runs (16 k-points, spin-polarised): 8.1 min (79 atoms, 7 steps) and 11 min (80 atoms, 10 steps) on 16 vCPUs (AMD EPYC).", "r²SCAN+U single point, 4 runs (spin-polarised): from 18 s (10 atoms, 1,000 k-points) to 8.5 min (80 atoms, 5×5×5 k-mesh) on 16 vCPUs (AMD EPYC), summing to 15 min.", "r²SCAN+U single point (10 atoms, 128 k-points, spin-polarised): 13 s on 4 vCPUs (AMD EPYC).", "Together these used 9.2 vCPU-hours.", "Its runs, timed or not, include those on the perfect crystal, but not any shared ones behind its element's energy."]}}